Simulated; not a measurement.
{"step": "Ru(cyclo[CCHCHCHCH])* → Ru* + cyclo[CCHCHCHCH]*", "face": "RuAl(110)", "about": "Part of a network of reactions for the thermal atomic layer deposition of RuAl on itself. The slab was cut from the crystal at rev-vdW-DF2's lattice (a = 2.993 Å), and is 6.3 Å thick, with its lowest 50% of atoms held and Al and Ru outermost. In rev-vdW-DF2 its surface energy is 42% above that of the lowest face that was tried, (100), at chemical potentials midway between those of the film's equilibria with its two neighbouring solids. In rev-vdW-DF2's tests of this slab with Cl, CO and an adatom, a finer k-mesh than the energies' moved an energy of adsorption by up to 0.007 eV (0.4%), a wider cell (where the site was the same) by 0.01 eV (0.6%), and more held layers by 0.05 eV (2.7%), where the percentages are of those energies' mean size. The clean slab has no moment in rev-vdW-DF2, but r²SCAN+rVV10 has a magnetic state that is 1 meV an atom lower, which isn't used.", "method": "Plane-wave PAW DFT in our DFT code. rev-vdW-DF2 made the structures and vibrations, from starts that learned potentials proposed, and r²SCAN+rVV10, optB88-vdW and RPBE are single points on those structures. optB88-vdW is close kin to rev-vdW-DF2, so their agreement shows little, and RPBE has no dispersion, so it binds large fragments too weakly. A star marks what is adsorbed. Each fragment is alone in its cell on a clean face, where a film that grows is crowded and rough. Energies are electronic, with no zero-point energy unless they say so. The slab is Al32Ru32, with its lowest 32 atoms held, in a cell of 1.01 nm² by 22.5 Å, with a dipole correction. Its k-mesh is 2×2 shifted for structures and 3×3 for energies, which are extrapolated from a Gaussian smearing of 0.2 eV. Each energy had a search for lower electronic states. rev-vdW-DF2's also tested for a magnet, and the other methods have spin only where it found one. Wavenumbers are with the slab held still, so by the reduced mass the stretch of a bond to one of its atoms is too low, by up to about half where that atom is much the lighter. Reactants and products are each at their lowest found, and apart, from runs that aren't among those timed here. Atoms count as bonded within 1.22 times the sum of their covalent radii plus 0.1 Å, and hollows of different stacking aren't told apart.", "search": "The learned potential PET-MAD began 32 scans, and refined the lowest, which it also tried at 24 other places. Another learned potential climbed from 32 copies of the lowest tops. DFT tried 2 of the lowest paths, and a lower one may exist. Moves between sites and conformers are taken to be faster than the step. One calculator jumped between all these structures, which is the likely cause of any warning on its trajectory's energy.", "known_errors": ["Against 15 barriers of small molecules on Ru, Rh, Ir and NiAl, derived from measurements (three are those of functionals that match molecular beams, one of them RPBE), the mean absolute error was 0.41 eV (46% of the mean size) in rev-vdW-DF2, 0.50 (55%) in r²SCAN+rVV10, 0.35 (39%) in optB88-vdW and 0.16 (18%) in RPBE. On average rev-vdW-DF2 put the 7 from the gas 0.56 eV (77%) too low, the 5 splittings on the surface 0.29 eV (31%) too low and the 3 recombinations 0.28 eV (22%) too high. In rev-vdW-DF2, 29 differences between them of over 0.2 eV (0.87 on average) were 58% off, and 86% had the right sign. So rev-vdW-DF2 missed our pass mark (0.2 eV and 25%, with differences under 50% off and 85% right in sign). RPBE met it. Trends between faces are barely tested. No measured case had a halogen, a precursor or a large ligand, or was on Mo or a silicide.", "In all 26 whole reactions that were checked against tabulated enthalpies (of metal halides, carbonyls and RuO₄), all four methods put the way from the gaseous precursor to the film too far uphill, by a mean 1.6 to 1.9 eV a molecule (47% to 57% of the mean size). Their spread doesn't show this error, and how it's shared among the steps is unknown.", "A random 162 steps were searched again on PET-MAD alone, about three times as hard and from another seed. In rev-vdW-DF2 its top was over 0.1 eV lower (about 14% of a typical barrier) in 24, and that much higher in 11. Only 10 of the lower ones were converged saddles that lead to the products, and those were at most 0.5 eV lower.", "As a test of the program alone, VASP made r²SCAN+rVV10 single points on the same structures for 1099 steps of smaller fragments without spin. Its barriers differed from our DFT code's by a mean 0.004 eV (0.6% of their mean size), and by at most 0.03."], "outcome": "On the lowest proposed path DFT found no saddle, and its products relaxed straight back to the reactants. The path may rise further, so the barrier is a lower bound for it. The top is no stationary point: DFT relaxed it with its reacting coordinates held where PET-MAD's path was highest, and with springs on any other bond within the adsorbate that was about to part.", "top_above_the_reactants_eV": {"rev-vdW-DF2": 1.64, "r²SCAN+rVV10": 1.67, "optB88-vdW": 1.63, "RPBE": 1.73, "range": "0.10 eV, 6% of their mean size (0.04 eV without RPBE)"}, "reaction_energy_eV": {"rev-vdW-DF2": 0.96, "r²SCAN+rVV10": 0.9, "optB88-vdW": 0.97, "RPBE": 0.88, "range": "0.09 eV, 10% of their mean size (0.07 eV without RPBE)", "signs": "agree"}, "rates": {"about": "By transition-state theory, at kT/h over the highest in free energy of the top and the two sides, with no tunnelling, diffusion or count of equivalent paths. Where two fragments meet, a constant is per site, and is to be multiplied by both coverages. The adsorbate's atoms vibrate harmonically on a rigid slab, with imaginary modes and those under 50 cm⁻¹ raised to that, which understates the entropy of what is loosely bound.", "°C": [200, 300, 400], "forward": {"rev-vdW-DF2_zero_point_change_to_the_top_eV": -0.05, "rev-vdW-DF2_prefactor_over_the_top_at_300_°C_per_s": "1.5e+13", "log10_rate_constant_per_s": {"rev-vdW-DF2": [-3.9, -0.8, 1.3], "r²SCAN+rVV10": [-4.2, -1.1, 1.0], "optB88-vdW": [-3.8, -0.8, 1.3], "RPBE": [-4.8, -1.6, 0.6], "range": [1.0, 0.8, 0.7], "range_without_RPBE": [0.4, 0.3, 0.3]}}, "backward": {"rev-vdW-DF2_zero_point_change_to_the_top_eV": -0.06, "rev-vdW-DF2_prefactor_over_the_top_at_300_°C_per_s": "8.0e+12", "log10_rate_constant_per_s": {"rev-vdW-DF2": [6.3, 7.5, 8.3], "r²SCAN+rVV10": [5.3, 6.7, 7.6], "optB88-vdW": [6.4, 7.6, 8.4], "RPBE": [4.5, 6.0, 7.1], "range": [1.9, 1.6, 1.3], "range_without_RPBE": [1.1, 0.9, 0.8]}}}, "in_rev-vdW-DF2": {"apart": {"Ru(cyclo[CCHCHCHCH])*": "Ru to 1 Al and 2 Ru; C to 1 Al; C to 1 Ru (×4)", "Ru*": "Ru to 2 Al and 2 Ru", "cyclo[CCHCHCHCH]*": "C to 2 Ru; C to 1 Ru (×4)"}, "along_the_path": {"before": {"eV_against_the_top_on_the_structures_mesh": -1.59, "parting_Ru1–C2_Å": 1.95, "bonded": "Ru to 1 Al and 2 Ru; C to 1 Al; C to 1 Ru (×4)"}, "top": {"eV_against_the_top_on_the_structures_mesh": 0.0, "parting_Ru1–C2_Å": 3.02, "bonded": "Ru to 2 Al and 2 Ru; C to 1 Al; C to 1 Ru (×4)"}}, "at_the_top": {"bonds_to_the_slab_Å": {"Ru1–Ru(s)": [2.35, 2.35], "Ru1–Al(s)": [2.51, 2.58], "C2–Al(s)": [2.04], "C3–Ru(s)": [2.12], "C5–Ru(s)": [2.32], "C7–Ru(s)": [2.32], "C9–Ru(s)": [2.11]}, "own_bonds_Å": {"C2–C3": 1.48, "C3–C5": 1.44, "C5–C7": 1.5, "C2–C9": 1.48, "C7–C9": 1.44}, "bader_charge_e": -1.75, "bader_charges_e": {"Ru1": -0.67, "C2": -0.63, "C3": -0.12, "C5": -0.21, "C7": -0.21, "C9": -0.12}, "work_function_eV": {"clean": 4.91, "with_it": 4.31}, "d_band_centre_of_the_bonded_atoms_when_clean_eV": -0.83, "largest_move_of_a_slab_atom_Å": 0.24, "wavenumbers_cm-1": "17i 67 126 131 140 192 276 334 370 585 608 727 735 738 759 824 862 900 959 980 1033 1063 1203 1238 1268 1311 3045 3056 3101 3102", "structure_Å": "Ru1 0.00 0.00 1.54; C2 2.46 -1.72 1.85; C3 2.45 -3.18 2.15; H4 1.64 -3.70 2.65; C5 3.82 -3.62 2.13; H6 4.17 -4.56 2.57; C7 4.69 -2.40 2.13; H8 5.69 -2.43 2.57; C9 3.83 -1.25 2.15; H10 4.06 -0.31 2.65; Al(s) -1.76 1.24 0.12; Al(s) 1.65 -1.17 0.06; Ru(s) 0.97 1.43 -0.06; Ru(s) -1.03 -1.39 -0.06; Ru(s) 2.68 -3.65 0.10; Ru(s) 4.33 -1.31 0.10"}}, "doubts": ["Some of these results are doubtful; see the notes after them."], "notes_on_the_results": {"doubts": ["Ru(cyclo[CCHCHCHCH])* has a ring that lies on the slab, and holds its Ru by only one carbon, so it's well on the way to splitting."]}, "run_times": ["a search for a fragment's poses with the learned potential PET-MAD (74 atoms): 521 s on 16 vCPUs (AMD EPYC).", "a search for a step's saddles with the learned potential PET-MAD (74 atoms): 674 s on 16 vCPUs (AMD EPYC).", "rev-vdW-DF2 search for a saddle and its ends in our DFT code, with the learned potential PET-MAD choosing the steps, 2 runs (74 atoms): 151 to 474 s each on 16 vCPUs (AMD EPYC).", "rev-vdW-DF2 relaxation of a slab in our DFT code (64 atoms): 22 s on 16 vCPUs (AMD EPYC).", "rev-vdW-DF2 single point on a slab in our DFT code, with a search for lower electronic states, 3 runs (64 to 74 atoms): 40 to 566 s each on 16 vCPUs (AMD EPYC, Intel Xeon).", "r²SCAN+rVV10 single point on a slab in our DFT code, with a search for lower electronic states, 2 runs (64 to 74 atoms): 60 to 133 s each on 16 vCPUs (AMD EPYC).", "optB88-vdW single point on a slab in our DFT code, with a search for lower electronic states, 2 runs (64 to 74 atoms): 33 to 61 s each on 16 vCPUs (AMD EPYC, Intel Xeon).", "RPBE single point on a slab in our DFT code, with a search for lower electronic states, 2 runs (64 to 74 atoms): 21 to 22 s each on 16 vCPUs (AMD EPYC, Intel Xeon).", "searches for saddles and their ends with a learned potential, and not DFT (74 atoms): 11 s on one shared H100.", "rev-vdW-DF2 force constants of an adsorbate by finite differences in our DFT code, 2 runs (74 atoms): 264 to 271 s each on 16 vCPUs (AMD EPYC)."]}